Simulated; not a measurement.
{"formula": "BaSn2Sb2", "space_group": "R-3m", "property": "Mössbauer parameters", "of": {"nucleus": "119Sn"}, "method": {"name": "r²SCAN+rVV10", "program": "dft", "known_error": "In our tests its isomer shifts missed 27 measured ones by 0.12 mm/s on average, and its splittings were typically a quarter off, and too large for tin(II)."}, "notes": ["The parameters are for atoms at rest. Velocities are for the γ ray of 23.87 keV. The splitting has the sign of eQVzz, for the excited level's tabulated quadrupole moment Q of −132 mb (Stone, IAEA, INDC(NDS)-0833, 2021).", "The isomer shift is against CaSnO₃ or SnO₂, from the density at the nucleus by a straight line that is fitted to the measured shifts of 27 sites. How well it ranks similar crystals hasn't been tested.", "Spin–orbit coupling is left out, which can move the gradients at and beside Sn and Sb. In our tests it moved some heavy elements' by next to nothing, and Bi's in Bi₂Se₃ by over half."], "caution": "The crystal's structure or ground state is in some doubt; see the notes after the results.", "values": {"sites": {"Sn": {"isomer_shift_mm_per_s": 2.82, "quadrupole_splitting_mm_per_s": 0.31, "Vzz_1e21_V_per_m2": -3.74, "asymmetry": 0, "Vzz_axis": "along c"}}}, "structure": {"cell": {"a": 4.543, "c": 28.49}, "sites": [["Ba", "3a", 0, 0, 0], ["Sn", "6c", 0, 0, 0.204], ["Sb", "6c", 0, 0, 0.4131]], "relaxed_in": "r²SCAN+rVV10", "starting_structure": "a calculated one from the Alexandria database"}, "ground_state": {"method": "r²SCAN+rVV10", "program": "dft", "energy_above_hull_meV_per_atom": 2, "magnetic_order": "none"}, "notes_on_the_results": {"notes": ["By Löwdin's projections, Sn's valence shell holds 1.67 s and 2.25 p electrons, of which the p orbital along the axis of Vzz holds 0.80 electrons, and the two across it 0.73 each on average. These counts move charge from anions to cations, so they compare only between sites with like neighbours, and to about 0.03 electron. In our tests an imbalance of under 0.2 electron followed the gradient poorly. In a few test crystals an s electron was worth about +3.6 mm/s of shift, and a p electron −0.4.", "The remaining notes are on the crystal's structure and ground state.", "The ground state's bands, in r²SCAN+rVV10, touch or overlap only slightly, and that functional can close a real gap."]}, "run_times": {"this_property": ["r²SCAN+rVV10 single point with electric field gradients, 2 runs (5 atoms): 8 s (1,323 k-points) and 12 s (2,700 k-points) on 16 vCPUs (AMD EPYC).", "r²SCAN+rVV10 single point (5 atoms, 578 k-points): 19 s on 4 vCPUs (AMD EPYC).", "Together these used 6.6 vCPU-minutes."]}}